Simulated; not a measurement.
{"formula": "Mg3ZrTi2N6", "space_group": "C2/m", "property": "relaxed structure and formation energy", "method": {"name": "r²SCAN", "program": "dft", "known_error": "On compounds other than oxides and halides in our tests, it missed measured formation enthalpies by 0.06 eV per atom and volumes by 1.6% on average. Its competing phases and elements may have used any of our builds. Put on one zero, their energies agreed within 0.13 meV per atom in nine of ten, but about one magnetic run in fifty ended in another state."}, "notes": ["A learned potential took the relaxation's first steps, and DFT finished it. No distortion of lower symmetry was looked for, except any that an order of spins or orbitals brings, so the crystal may be unstable against one.", "The hull is built from a list of measured and predicted phases of these elements, in the same method. Most of those were relaxed by a learned potential and then loosely by DFT, which in a few left the potential's cell as it was.", "In our tests the cohesive energies of 22 transition metals missed by 0.4 eV per atom on average, and a compound carries its elements' errors in proportion.", "A label such as Mg1 counts that element's sites, in the structure's order.", "Our list of phases has no other structure of this formula, so none was compared."], "structure": {"cell": {"a": 5.337, "b": 9.25, "c": 5.338, "beta": 109.42}, "sites": [["Mg", "2a", 0, 0, 0], ["Mg", "4g", 0, 0.3308, 0], ["Zr", "2d", 0, 0.5, 0.5], ["Ti", "4h", 0, 0.1667, 0.5], ["N", "4i", 0.2332, 0, 0.7341], ["N", "8j", 0.2505, 0.1723, 0.2684]], "relaxed_in": "r²SCAN", "before_relaxation": {"source": "a calculated one from the Alexandria database", "space_group": "C2/m", "cell": {"a": 5.371, "b": 9.309, "c": 5.378, "beta": 109.41}, "sites": [["Mg", "2a", 0, 0, 0], ["Mg", "4g", 0, 0.331, 0], ["Zr", "2d", 0, 0.5, 0.5], ["Ti", "4h", 0, 0.1668, 0.5], ["N", "4i", 0.2328, 0, 0.7346], ["N", "8j", 0.25, 0.1727, 0.268]]}}, "values": {"formation_energy_eV_per_atom": -1.552, "energy_above_hull_meV_per_atom": 27, "cohesive_energy_eV_per_atom": 5.63, "band_gap_eV": 0.87, "gap_is_direct": false, "least_direct_gap_eV": 1.61, "density_g_per_cm3": 4.6, "volume_Å3_per_atom": 10.35, "magnetic_order": "none", "dimensions_of_bonding": 3, "is_polar": false, "nearest_neighbours_Å": {"Ti–N": 2.1, "Mg–N": 2.17, "Zr–N": 2.18}, "neighbours": {"Mg1": "6 N (2 at 2.18 and 4 at 2.26 Å) [MgN₆ octahedron, angles 86 to 94°]", "Mg2": "6 N (2 at 2.17, 2 at 2.26 and 2 at 2.27 Å) [MgN₆ octahedron, angles 86 to 95°]", "Zr": "6 N at 2.18 Å, 6 Ti at 3.08 Å and 6 Mg (2 at 3.08 and 4 at 3.09 Å) [ZrN₆ octahedron, angles 86 to 94°]", "Ti": "6 N (4 at 2.10 and 2 at 2.11 Å), 6 Mg (2 at 3.07 and 4 at 3.08 Å), 3 Ti at 3.08 Å and 3 Zr at 3.08 Å [TiN₆ octahedron, angles 86 to 92°]", "N1": "2 Ti at 2.11 Å, 3 Mg (1 at 2.18 and 2 at 2.27 Å) and 1 Zr at 2.18 Å", "N2": "2 Ti at 2.10 Å, 3 Mg (1 at 2.17 and 2 at 2.26 Å) and 1 Zr at 2.18 Å"}, "shortest_distances_of_other_pairs_Å": {"Mg–Mg": 3.06}, "lowest_mixture_of_other_formulas": [{"formula": "MgTiN2", "space_group": "R-3m", "share_of_atoms": 0.667, "formation_energy_eV_per_atom": -1.564, "structure_is_from": "the Materials Project"}, {"formula": "MgZrN2", "space_group": "I4_1/amd", "share_of_atoms": 0.333, "formation_energy_eV_per_atom": -1.609, "structure_is_from": "the Materials Project"}], "energy_above_that_mixture_meV_per_atom": 27}, "notes_on_the_results": {"notes": ["Through its 6 N, each Mg shares edges with 6 Mg, 2 Zr and 4 Ti, and corners with 2 Zr and 4 Ti. Through its 6 N, Zr shares edges with 6 Mg and 6 Ti, and corners with 6 Mg. Through its 6 N, Ti shares edges with 6 Mg, 3 Zr and 3 Ti, and corners with 6 Mg.", "The formation energy is relative to hcp Mg, ω-Zr (lower in r²SCAN than its usual form), ω-Ti (lower in r²SCAN than its usual form) and N₂ molecules.", "No lower state came from starting with parallel or opposed spins.", "The band gap is indirect, from Γ to the zone-boundary point k = (0, 1, 0). The least direct gap lies at the zone-boundary point k = (0.5, 0.5, −0.5). Here k is in the reciprocal axes of the conventional cell.", "At its size, the gap in r²SCAN is typically 20 to 40% too narrow, by our tests, and can be under half the real one."]}, "run_times": {"relaxation_and_ground_state": ["The learned potential PET-MAD, first guess at the structure, which DFT may not use (12 atoms): 14 s on 4 vCPUs (AMD EPYC).", "r²SCAN single point, 4 runs (12 atoms): from 9 s (96 k-points, light settings) to 18 s (288 k-points) on 4 vCPUs (AMD EPYC), summing to 53 s.", "r²SCAN relaxation (12 atoms, 160 k-points, 6 steps): 9 s on 16 vCPUs (AMD EPYC).", "r²SCAN single point with band energies (12 atoms, 192 k-points, bands at 282 k-points): 7 s on 16 vCPUs (AMD EPYC).", "r²SCAN single point with band energies (12 atoms, 192 k-points, bands at 18 k-points): 9 s on 4 vCPUs (AMD EPYC).", "Together these used 9.3 vCPU-minutes."]}}